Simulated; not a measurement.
{"formula": "YRhCuGe2", "space_group": "I-4m2", "property": "relaxed structure and formation energy", "method": {"name": "r²SCAN", "program": "dft", "known_error": "On alloys and other crystals with few anions or none in our tests, it missed measured formation enthalpies by 0.05 eV per atom and volumes by 1.5% on average. Its competing phases and elements may have used any of our builds. Put on one zero, their energies agreed within 0.13 meV per atom in nine of ten, but about one magnetic run in fifty ended in another state."}, "notes": ["A learned potential took the relaxation's first steps, and DFT finished it. No distortion of lower symmetry was looked for, except any that an order of spins or orbitals brings, so the crystal may be unstable against one.", "The hull is built from a list of measured and predicted phases of these elements, in the same method. Most of those were relaxed by a learned potential and then loosely by DFT, which in a few left the potential's cell as it was.", "In our tests the cohesive energies of 22 transition metals missed by 0.4 eV per atom on average, and a compound carries its elements' errors in proportion.", "The states at the Fermi level are averaged over about 0.1 eV.", "The formation energy is relative to hcp Y (ferromagnetic in r²SCAN, unlike the real metal; the moments lower that metal by about 40 meV per Y atom), fcc Rh, fcc Cu and diamond Ge.", "Our list of phases has no other structure of this formula, so none was compared."], "structure": {"cell": {"a": 4.101, "c": 10.209}, "sites": [["Y", "2a", 0, 0, 0], ["Rh", "2c", 0, 0.5, 0.25], ["Cu", "2d", 0, 0.5, 0.75], ["Ge", "4e", 0, 0, 0.3788]], "relaxed_in": "r²SCAN", "before_relaxation": {"source": "a calculated one from the Alexandria database", "space_group": "I-4m2", "cell": {"a": 4.137, "c": 10.288}, "sites": [["Y", "2a", 0, 0, 0], ["Rh", "2c", 0, 0.5, 0.25], ["Cu", "2d", 0, 0.5, 0.75], ["Ge", "4e", 0, 0, 0.3792]]}}, "values": {"formation_energy_eV_per_atom": -0.691, "energy_above_hull_meV_per_atom": 63, "cohesive_energy_eV_per_atom": 4.93, "band_gap_eV": 0.0, "states_at_fermi_level_per_eV_per_atom": 0.66, "unenhanced_sommerfeld_coefficient_mJ_per_K2_per_mol_of_atoms": 1.55, "density_g_per_cm3": 7.75, "volume_Å3_per_atom": 17.17, "magnetic_order": "none", "dimensions_of_bonding": 3, "is_polar": false, "nearest_neighbours_Å": {"Cu–Ge": 2.44, "Rh–Ge": 2.44, "Y–Ge": 3.15}, "neighbours": {"Y": "8 Ge at 3.15 Å, 4 Rh at 3.27 Å and 4 Cu at 3.27 Å", "Rh": "4 Ge at 2.44 Å, 4 Cu at 2.90 Å and 4 Y at 3.27 Å", "Cu": "4 Ge at 2.44 Å, 4 Rh at 2.90 Å and 4 Y at 3.27 Å", "Ge": "2 Rh at 2.44 Å, 2 Cu at 2.44 Å, 1 Ge at 2.47 Å and 4 Y at 3.15 Å"}, "lowest_mixture_of_other_formulas": [{"formula": "YCu2Ge2", "space_group": "I4/mmm", "share_of_atoms": 0.5, "formation_energy_eV_per_atom": -0.552, "structure_is_from": "the Materials Project"}, {"formula": "YRh2Ge2", "space_group": "I4/mmm", "share_of_atoms": 0.5, "formation_energy_eV_per_atom": -0.955, "structure_is_from": "the Materials Project"}], "energy_above_that_mixture_meV_per_atom": 63}, "notes_on_the_results": {"notes": ["No lower state came from starting with parallel or opposed spins."]}, "run_times": {"relaxation_and_ground_state": ["The learned potential PET-MAD, first guess at the structure, which DFT may not use (5 atoms): 21 s on 4 vCPUs (Intel Xeon).", "r²SCAN single point, 10 runs: from 6 s (5 atoms, 400 k-points, light settings) to 29 s (10 atoms, 200 k-points, spin-polarised, light settings) on 4 vCPUs (AMD EPYC), summing to 2.1 min.", "r²SCAN single point (10 atoms, 288 k-points, spin-polarised, light settings): 19 s on 16 vCPUs (AMD EPYC).", "r²SCAN relaxation, 2 runs (5 atoms, 5 steps): 12 s (512 k-points) and 21 s (1,125 k-points) on 4 vCPUs (AMD EPYC).", "r²SCAN single point with band energies (5 atoms, 512 k-points, bands at 284 k-points): 26 s on 4 vCPUs (AMD EPYC).", "Together these used 19 vCPU-minutes."]}}